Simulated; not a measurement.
{"film": "amorphous In–Zn oxide (In:Zn = 1:5)", "defect": "one F in place of an O", "series": "F atoms in place of O in amorphous In–Zn oxide (In:Zn = 1:5), from site to site", "method": "Plane-wave PAW DFT in our DFT code, at the one k-point (¼, ¼, ¼) and at the film's own fixed lattice. r²SCAN found the structures, with the middle of a smooth cutoff at 330 eV in the searches and then at 540 eV. HSE06, DD-PBE0 and HISS are single points at those structures, at 510 eV. DD-PBE0 has 1/ε∞ = 0.253 of exact exchange, by the film's calculated ε∞, and HISS is a double range-separated hybrid. An even number of electrons was relaxed without spin, and then tested for a lower magnetic state in r²SCAN, but not in the hybrids. \"HSE06, relaxed\" is no single point, but has each structure converged again in HSE06. At each charge DFT relaxed starting structures about the site. Where a first round of those gave a form of the wanted sort, with an even number of electrons, a learned potential proposed more. The lowest form of that sort was taken, which needn't be the lowest in the cell. Where hops were searched, it then settled, step by step, into any lower minimum that it reaches with its charge kept, either over less than 0.2 eV or, if that minimum is no hop away, by a way no higher than its lowest hop. The film wasn't annealed about it. At +1 it's the ion F⁻ at the chosen O's site, or within 2.5 Å of it. At −1, r²SCAN searched for a form that traps two further electrons on metals, of which one lies within 4.2 Å of that site or of the ion. Where there is none, or the level (+1/−1) lies over the conduction edge, it's a shallow donor as far as this search shows, and any such trap is at most metastable. Its starts had the ion at or beside its site, so that form and level are for an ion that has had no time to diffuse away. Parting into a neutral vacancy and a distant ion is often lower, and is estimated apart, where both were calculated. That adds the vacancy's formation energy to that of the added ion that is its cell's lowest in r²SCAN, with no interaction or barrier. Charge 0 wasn't searched, since all three traps of one electron that we tested gave it to the band in a larger cell. A formation energy has the Fermi level at the same method's conduction edge, counts F from ½F₂ and O from ½O₂ at rest, and has Kumagai and Oba's correction for a charge's images. A level (q/q′) is the Fermi level at which those charges' lowest forms tie. Unless they say otherwise, levels are counted from the same method's conduction edge in the perfect cell, with its atoms at rest, so a positive one is in the band. The valence edge is that cell's highest filled level, and a level under it means that the holes would rather be in the band. Two charges' forms may lie at different places, and what is calculated from both then includes the energy of that move. The edges are from a 2×2×2 mesh through Γ. Electrons that spread over more than a quarter of the atoms are the band's, and give no value. Atoms' charges and spins, lengths and harmonic wavenumbers are r²SCAN's, the last with all but the defect's own atoms held. A free energy adds the ideal gases, those atoms' modes and an O₂'s spin states, less the chosen O's three modes for each O of the film that those atoms include or replace, and no other change in the film's vibrations or edges. To see whether the glass itself had relaxed, each of r²SCAN's forms was undone and relaxed, which can miss a gain. A form one hop away wasn't, and may include one. It's the end of a hop that was recorded, and others may end lower. In, Ga and Zn count as bonded to O, F or N within 2.65, 2.35 and 2.5 Å, and to Cl within 0.35 more. Two anions are bonded within 2.1 Å, or 2.3 with Cl. A metal's count of O leaves out an added O₂. Its bond to O is broken or made if it passes that length by 0.15 Å on both sides. Coordinates are in Å from the middle of the defect's anions, or from the O that has most of a lone hole, as are a form's distances to the chosen site and to other forms. The film's change leaves out any atom that is added or taken out, with its bonds.", "film's_making": "The film is modelled by 6 cubic, periodic and stoichiometric cells of 150 atoms, with no surface and no hydrogen of their own. A learned potential cooled each from a melt, at 30 K/ps from 1,900 to 700 K, at no pressure. Most compositions were cooled more slowly, but those like this one then tend to crystallise. 2 more of this film's cells were dropped for beginning to crystallise. r²SCAN relaxed the cells to zero pressure, though a cube keeps a shear stress of about 1 GPa, and aged them: it put a vacancy (neutral, and +2) or a proton at each O, or a hydride beside each metal atom, relaxed, undid that and relaxed again, and kept any form that was over 0.04 eV lower with no O–O or metal–metal bond. A wider search can still find lower ones. A sputtered or ALD film isn't made so, and its structure may differ.", "known_errors": "At 30 sites of ten such defects in three compositions, r²SCAN's search was repeated with up to twice the starts and other random shakes. Of their 55 forms, 51 kept their energy within 0.05 eV. The other four differed by 0.3 to 0.5 eV (20 to 35% of r²SCAN's mean gap), two each way, so a search can miss a lower form. The two that fell were among the five traps beside F or Cl, so the level (+1/−1) may well be too high, there by 0.15 eV. In cells four times as large, relaxed again in r²SCAN at the lower cutoff and with no new search, 55 formation energies moved by 0.13 eV, and 39 levels by 0.12 (root mean squares; both about 9% of that gap). Those of charged added O, of two holes and of two trapped electrons moved by up to 0.5. At the same structures, 16 r²SCAN levels differed in VASP by 0.04 eV, and 47 formation energies by 0.08 (root mean squares; 3 and 6% of that gap). From each method's conduction edge, 27 two-electron levels of added O, and of N, F or Cl in an O's place, lay on average 0.60 eV higher in r²SCAN than in the RPA with G₀W₀'s edge, and 0.42 higher in HSE06 (20 and 14% of G₀W₀'s gap). DD-PBE0's and HISS's differed from the RPA's by 2 and 4% of it (root mean squares).", "lab_check": "No energy or level of this defect in an amorphous film was compared with a measurement, so those and their trends with composition are unchecked. In crystals, the enthalpies of making ZnF₂ and GaF₃ from their metals' oxides and F₂, with O₂ given off, were compared with measured ones, at 298 K and with r²SCAN's harmonic modes. HSE06's were 2.5% off (0.05 eV for each F; a root mean square), within our bar of 0.2 eV, r²SCAN's and DD-PBE0's 3%, and HISS's 6%. In crystalline In₂O₃ and ZnO, r²SCAN's search found no form that traps further electrons. That agrees with measured films of In₂O₃ and (Mg,Zn)O, in which F is a shallow donor, though most of their F gives no carrier. HSE06's gap of amorphous InGaZnO₄ is 21% under measured ones, and DD-PBE0's and HISS's are 8 to 9% over.", "cell": {"atoms": "In12 Zn60 O78", "side_Å": 12.18, "film's_density_g/cm³": 5.92}, "site": "cell 5, site 98 (Zn4), an O that was chosen at random, apart from its cell's others, though its defect then led to a lower form of the cell", "that_O_in_the_perfect_film": {"its_metals_(and_how_many_O_each_has)": "Zn at 1.94 Å (4 O), Zn at 1.94 Å (4 O), Zn at 1.96 Å (4 O), Zn at 1.96 Å (4 O)", "Bader_charge_e": -1.28, "electron's_potential_energy_over_the_mean_at_O_eV": -0.24, "atoms_within_3.5_Å_of_it_xyz": "O 0.00 0.00 0.00; Zn -0.73 1.46 1.04; Zn 1.94 -0.14 0.05; Zn -0.47 -1.76 0.71; Zn -0.54 0.87 -1.67; O 1.64 -2.16 0.26; O -0.94 2.57 -0.67; O 2.28 -0.45 -1.95; O -2.44 -1.91 0.44; O -2.13 0.05 -2.36; O 0.58 2.15 2.32; O -2.48 1.23 1.90; O -0.60 -2.65 -2.04; Zn -3.26 -0.59 -0.82"}, "cell's_gap_eV": {"r²SCAN": 1.04, "HSE06": 2.18, "DD-PBE0": 2.9, "HISS": 3.07, "HSE06, relaxed": 2.21}, "calculated_static_permittivity_in_the_correction": 12.1, "charges": [{"charge": "+1", "starting_structures": "23", "it_is": "a fluoride ion", "its_anions": [{"atom": "F", "its_metals_(and_how_many_O_each_has)": "Zn at 2.00 Å (3 O), Zn at 2.05 Å (3 O), Zn at 2.06 Å (3 O)", "Bader_charge_e": -0.79}], "from_the_chosen_site_Å": 0.14, "film's_change": {"furthest_move": "Zn by 0.89 Å", "move_over_0.5_Å": "2 Zn", "bonds_broken": "1 Zn–O", "bonds_made": "3 Zn–O"}, "atoms_within_3.5_Å_xyz": "F 0.00 0.00 0.00; Zn -0.79 1.47 1.10; Zn 1.96 -0.53 0.29; Zn -0.59 0.92 -1.74; O 1.27 -2.35 0.31; O -0.95 2.47 -0.61; Zn -0.62 -2.75 0.75; O 2.25 -0.58 -1.77; O -2.10 -0.04 -2.29; O 0.56 2.06 2.35; Zn -3.10 -0.57 -0.64; O -2.45 -2.04 0.56; O -2.49 1.16 1.97; O 3.28 0.62 1.02; O -0.70 -2.76 -2.03", "its_own_atoms'_wavenumbers_cm⁻¹": [404, 276, 191], "formation_energy_eV": {"r²SCAN": -1.06, "HSE06": -0.8, "DD-PBE0": -0.49, "HISS": -0.4, "HSE06, relaxed": -0.78}, "of_which_the_images'_correction_in_r²SCAN_eV": 0.1, "to_add_for_a_free_energy_eV": {"against": "1 bar of F₂ and 0.2 bar of O₂", "100 °C": -0.07}}, {"charge": "−1", "starting_structures": "40, of which 27 shared their charge with a band, or had no bond to hold it", "it_is": "a fluoride ion, with two electrons trapped near it", "its_anions": [{"atom": "F", "its_metals_(and_how_many_O_each_has)": "Zn at 1.93 Å (3 O), Zn at 2.02 Å (3 O), Zn at 2.50 Å (4 O)", "Bader_charge_e": -0.8}], "trapped_electrons": {"of_the_highest_filled_level": "In with 3 O has 19% (and gains 0.69 e), Zn with 3 O has 16% (and gains 0.40 e)", "closest_of_those_metals": "In–Zn at 2.46 Å, against 3.04 in the perfect film"}, "from_the_chosen_site_Å": 0.19, "film's_change": {"furthest_move": "O by 1.81 Å", "move_over_0.5_Å": "1 O, 4 Zn and 1 In", "bonds_broken": "1 In–O and 1 Zn–O", "bonds_made": "1 In–O and 5 Zn–O"}, "atoms_within_3.5_Å_xyz": "F 0.00 0.00 0.00; Zn -0.74 1.56 0.86; Zn 1.99 -0.33 0.05; Zn -0.56 -2.38 0.50; O 1.37 -2.21 0.07; Zn -0.49 1.41 -2.32; O -0.82 2.59 -0.77; O -2.43 -1.74 0.32; O 2.43 -0.47 -1.93; Zn -2.99 -0.26 -0.93; O 0.59 2.28 2.11; O -2.02 0.28 -2.58; O -2.47 1.34 1.73; O -0.64 -2.51 -2.28", "its_own_atoms'_wavenumbers_cm⁻¹": [441, 234, 131], "trapped_electrons'_Kohn–Sham_level_from_the_conduction_edge_eV": {"r²SCAN": -0.29, "HSE06": -0.97, "DD-PBE0": -1.66, "HISS": -1.55, "HSE06, relaxed": -1.0}, "formation_energy_eV": {"r²SCAN": 0.81, "HSE06": 0.61, "DD-PBE0": 0.29, "HISS": 0.35, "HSE06, relaxed": 0.59}, "of_which_the_images'_correction_in_r²SCAN_eV": 0.12, "to_add_for_a_free_energy_eV": {"against": "1 bar of F₂ and 0.2 bar of O₂"}}], "between_the_charges'_forms_in_r²SCAN_Å": {"+1 and −1": 0.3}, "levels_from_the_conduction_edge_eV": {"(+1/−1)": {"r²SCAN": 0.93, "HSE06": 0.71, "DD-PBE0": 0.39, "HISS": 0.38, "HSE06, relaxed": 0.68}}, "stablest_of_these_charges_at_the_conduction_edge,_before_any_hop": {"r²SCAN": "+1", "HSE06": "+1", "DD-PBE0": "+1", "HISS": "+1", "HSE06, relaxed": "+1"}, "those_methods_agree_on_it": true, "notes": ["Adding this defect and undoing it lowered the cell by 0.08 eV in r²SCAN, so the search began again from the lower cell, in which the chosen O may have moved, and all values are counted from that.", "At charge +1, the film doesn't go back once the defect is undone, but in r²SCAN stays 0.08 eV over where it began.", "At charge −1, in r²SCAN, the highest filled level lies over the conduction edge or within 0.3 eV of it, so in a larger cell the band may take its electrons.", "At charge −1, the film doesn't go back once the defect is undone, but in r²SCAN stays 0.13 eV over where it began.", "In r²SCAN, HSE06, DD-PBE0, HISS and relaxed HSE06 it's a shallow donor here, unless the ion can leave its site behind, and this form at −1 is at most metastable."], "note_on_the_runs": "A run of rough relaxations has up to four, with the time of all and the steps of the longest.", "run_times": ["rough r²SCAN relaxations of a search, in our DFT code, 67 runs (150 atoms): 56 to 2,746 s each on 4 vCPUs (AMD EPYC, Intel Xeon).", "relaxations with a learned potential, and not DFT, 2 runs (150 atoms): 5 s each on one shared H100.", "r²SCAN relaxation and single point, in our DFT code, 6 runs (150 atoms): 143 to 181 s each on 8 vCPUs (AMD EPYC, AMD EPYC 9755, Intel Xeon).", "single points in HSE06, DD-PBE0, HISS, with the search for lower states, in our DFT code, 3 runs (150 atoms): 49 s each on one H100.", "HSE06 relaxation and single point, in our DFT code, 3 runs (150 atoms): 18 to 34 s each on one H100.", "r²SCAN force constants by finite differences, in our DFT code, 3 runs (150 atoms): 199 to 464 s each on 8 vCPUs (AMD EPYC 9755, Intel Xeon).", "the molecule F₂ in each method, with its modes, in our DFT code (2 atoms): 143 s on 8 vCPUs (AMD EPYC).", "the molecule O₂ in each method, in our DFT code (2 atoms): 44 s on one H200.", "rough r²SCAN relaxations of a search, in our DFT code (150 atoms): 45 s on 8 vCPUs (AMD EPYC).", "single points in r²SCAN, HSE06, DD-PBE0, HISS, with the search for lower states, in our DFT code (150 atoms): 97 s on one H100.", "single points in HSE06, with the search for lower states, in our DFT code (150 atoms): 32 s on one H100."]}